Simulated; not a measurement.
{"series": "Knocking atoms off fluorinated MgO(111), with 13.1 bridging F per nm², along the normal", "what_changes": "the kicked atoms", "about": "These values are gathered from the members' own records, and the series may have further members that aren't given here. A pair of members is compared in the methods that have both. The methods disagree on it if two put it in opposite orders, each by more than any stated margin, and it's otherwise too close to tell if one is within that margin. Signs are counted likewise. A percentage is null where the mean size is within the margin. Agreement between methods doesn't show that they're right.", "quantities": [{"quantity": "the least kick that takes it off, in eV", "methods_and_checks": ["Molecular dynamics in r²SCAN in VASP, on few k-points, with each threshold found to within 3%. Where surfaces are compared, each has one site, chosen for its few bonds to the host, and beside a foreign atom if any is. It needn't be the easiest site. A group's atoms all get the same velocity, and the threshold for a recoil of just one of them could be quite different. A sample was searched again in other functionals. Three thresholds in r²SCAN were checked against electron-beam damage. A threshold's largest part is the energy to free an atom, which was checked by 24 elements' cohesive energies, without zero-point or spin–orbit terms. In r²SCAN those are a mean of 0.36 eV (6%) off, and the differences between elements 0.51 eV (25%), of which 94% have the right sign. The three thresholds meet the marks that were set beforehand, and those differences miss theirs, of 20%. Neither check has a surface of this sort, so it's unchecked."], "members": [{"member": "F from atom 72, with 3 bonds to Mg", "note": "Its own record lists doubts.", "r²SCAN": 9.01}, {"member": "Mg from atom 60, with 6 bonds to F and O", "note": "It probably has to squeeze past another atom.", "r²SCAN": 16.0}, {"member": "MgF from atom 60, with 7 bonds to F, Mg and O", "note": "It probably has to squeeze past another atom. Its own record lists doubts.", "r²SCAN": 13.8}, {"member": "MgF₃ from atom 60, with 9 bonds to Mg and O", "note": "Its own record lists doubts.", "r²SCAN": 18.1}, {"member": "O from atom 48, with 6 bonds to Mg", "note": "It probably has to squeeze past another atom. Its own record lists doubts.", "r²SCAN": 22.3}]}, {"quantity": "the frozen removal energy, in eV", "methods_and_checks": ["In VASP, on few k-points. The energy to take the kicked atoms far away with every atom frozen, theirs and the slab's, as single points on the r²SCAN structure. The slab and the free atoms are each neutral, and each the lowest that a few starting spins led to. The other methods start from r²SCAN's electronic states, and only rVV10 has long-range dispersion. Nothing relaxes, so it's more than a desorption energy. It can't be measured."], "members": [{"member": "F from atom 72, with 3 bonds to Mg", "note": "Its own record lists doubts.", "r²SCAN": 7.99, "r²SCAN+rVV10": 8.05, "PBEsol": 8.05, "RPBE": 7.39, "HSE06": 7.69}, {"member": "Mg from atom 60, with 6 bonds to F and O", "r²SCAN": 12.65, "r²SCAN+rVV10": 12.8, "PBEsol": 11.94, "RPBE": 10.7, "HSE06": 12.83}, {"member": "MgF from atom 60, with 7 bonds to F, Mg and O", "note": "Its own record lists doubts.", "r²SCAN": 11.01, "r²SCAN+rVV10": 11.25, "PBEsol": 10.39, "RPBE": 9.05, "HSE06": 10.97}, {"member": "MgF₃ from atom 60, with 9 bonds to Mg and O", "note": "Its own record lists doubts.", "r²SCAN": 15.04, "r²SCAN+rVV10": 15.35, "PBEsol": 13.89, "RPBE": 12.25, "HSE06": 14.92}, {"member": "O from atom 48, with 6 bonds to Mg", "note": "Its own record lists doubts.", "r²SCAN": 10.26, "r²SCAN+rVV10": 10.36, "PBEsol": 10.17, "RPBE": 9.21, "HSE06": 9.69}], "agreement": {"margin": 0.1, "all methods": {"on_each_member's_sign": {"agree": 5, "disagree": 0}, "on_each_pair's_order": {"agree": 9, "disagree": 1}}, "r²SCAN+rVV10 against r²SCAN": {"on_each_member's_sign": {"agree": 5, "disagree": 0}, "on_each_pair's_order": {"agree": 10, "disagree": 0}, "mean_difference": 0.172, "mean_absolute_difference_as_percent_of_the_mean_size": 1.5, "mean_absolute_difference_in_changes_between_members_as_percent_of_their_mean_size": 3.9}, "PBEsol against r²SCAN": {"on_each_member's_sign": {"agree": 5, "disagree": 0}, "on_each_pair's_order": {"agree": 10, "disagree": 0}, "mean_difference": -0.502, "mean_absolute_difference_as_percent_of_the_mean_size": 4.6, "mean_absolute_difference_in_changes_between_members_as_percent_of_their_mean_size": 18.4}, "RPBE against r²SCAN": {"on_each_member's_sign": {"agree": 5, "disagree": 0}, "on_each_pair's_order": {"agree": 9, "disagree": 1}, "mean_difference": -1.67, "mean_absolute_difference_as_percent_of_the_mean_size": 14.7, "mean_absolute_difference_in_changes_between_members_as_percent_of_their_mean_size": 32.1}, "HSE06 against r²SCAN": {"on_each_member's_sign": {"agree": 5, "disagree": 0}, "on_each_pair's_order": {"agree": 10, "disagree": 0}, "mean_difference": -0.17, "mean_absolute_difference_as_percent_of_the_mean_size": 2.1, "mean_absolute_difference_in_changes_between_members_as_percent_of_their_mean_size": 10.7}}}]}